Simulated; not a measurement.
{"formula": "Nb12NiAl3", "space_group": "Pmmm", "property": "magnetic ground state among collinear orders", "method": {"name": "r²SCAN", "program": "dft", "known_error": "On metals of V to Ni other than oxides and halides in our tests, it told rightly whether a magnet has a net moment or is an antiferromagnet in 82 of 96, made strong magnets' net moments 14% too large on average, and gave moments to 13 of 22 that have no magnetic order. Its competing phases and elements may have used any of our builds. Put on one zero, their energies agreed within 0.13 meV per atom in nine of ten, but about one magnetic run in fifty ended in another state."}, "notes": ["The moments are spins alone, and a site's is that within a sphere whose radius is about 0.4 of its atom's shortest bond.", "A label such as Nb1 counts that element's sites, in the structure's order.", "The polarisation is averaged over about 0.1 eV.", "Moments that are too large can reverse the polarisation's sign, as they do in iron.", "In our tests r²SCAN made most magnetic metals' net moments too large, a few by over half. A weak moment can be several times too large, and even a large one may not be real."], "caution": "Some of these results are doubtful; see the notes after them.", "structure": {"cell": {"a": 5.137, "b": 5.162, "c": 10.335}, "sites": [["Nb", "2m", 0, 0.256, 0], ["Nb", "2n", 0, 0.2436, 0.5], ["Nb", "2s", 0.5, 0, 0.1187], ["Nb", "2s", 0.5, 0, 0.3711], ["Nb", "4x", 0.2511, 0.5, 0.245], ["Ni", "1f", 0.5, 0.5, 0], ["Al", "1h", 0.5, 0.5, 0.5], ["Al", "2q", 0, 0, 0.2511]], "relaxed_in": "r²SCAN", "starting_structure": "a calculated one from the Alexandria database"}, "values": {"magnetic_order": "ferromagnetic", "kind_of_order_is_decided_in_this_method": false, "net_moment_μB_per_formula_unit": 0.44, "magnetisation_T": 0.019, "site_moments_μB": {"Nb1": 0.04, "Ni": 0.14}, "spin_polarisation_at_fermi_level_percent": 4, "list_of_orders": [{"order": "parallel spins", "energy_meV_per_magnetic_atom": 0}, {"order": "no moments", "energy_meV_per_magnetic_atom": 0.5}]}, "ground_state": {"method": "r²SCAN", "program": "dft", "energy_above_hull_meV_per_atom": 41}, "notes_on_the_results": {"notes": ["By their coarse meshes of k-points, the list's energies can be several meV off.", "The magnetic order is undecided, since the lowest states are too close to rank with confidence. One of them has no moments, and the values are for another. DFT often gives a metal weak moments that the real one lacks, so this one's may not be real.", "This is the lowest state found from 11 collinear starts. The list's distances and energies, per Ni, are from rougher runs with fewer k-points, on the structure relaxed from parallel spins. With the full k-points, and relaxed only where that promised a gain, the best other state lies 1.0 meV per Ni higher."]}}